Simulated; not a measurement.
{"formula": "IrIn", "space_group": "C2/m", "property": "band gap", "method": {"name": "HSE06, without phonons or spin–orbit coupling", "program": "dft", "known_error": "In our tests HSE06 closed several narrow gaps, of up to 0.3 eV, and an optical one of 0.75 eV. A zero can also be false where the real crystal has a lower symmetry."}, "structure": {"cell": {"a": 13.124, "b": 4.451, "c": 7.461, "beta": 123.32}, "sites": [["Ir", "2a", 0, 0, 0], ["Ir", "4i", 0.1006, 0, 0.4381], ["Ir", "4i", 0.2555, 0, 0.277], ["In", "2d", 0, 0.5, 0.5], ["In", "4i", 0.1545, 0, 0.853], ["In", "4i", 0.3693, 0, 0.749]], "relaxed_in": "r²SCAN", "starting_structure": "a calculated one from the Alexandria database"}, "values": {"band_gap_eV": 0.0, "band_gap_with_spin_orbit_eV": null}, "ground_state": {"method": "r²SCAN", "program": "dft", "energy_above_hull_meV_per_atom": 81, "band_gap_eV": 0.0, "band_gap_with_spin_orbit_eV": 0.0, "magnetic_order": "none"}, "notes_on_the_results": {"notes": ["HSE06 with spin–orbit coupling wasn't run, since so plain a metal would have no gap with it either."]}, "run_times": {"this_property": ["HSE06 single point with band energies (10 atoms, 72 k-points, bands at 10 k-points): 38 s on 16 vCPUs (Intel Xeon)."]}}